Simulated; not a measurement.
{"formula": "Na3H2At", "space_group": "I4/mmm", "property": "effective masses", "method": {"name": "r²SCAN without spin–orbit coupling or phonons, as the bare bands' conductivity masses, averaged over each edge's carriers at 300 K", "program": "The DFT code and BoltzTraP2 26.3.1", "known_error": "Without spin–orbit coupling, masses in compounds of Tl, Pb, Bi, Po or At can be far off, and in our tests on two lead chalcogenides were about four times the measured ones or more."}, "notes": ["A carrier's mass is the harmonic mean over directions.", "The distance to the next band is the least at one k-point, among the states within 0.1 eV of the edge.", "Spin–orbit coupling on its heavy atoms can change the masses markedly.", "Coordinates of k are in the reciprocal axes of the conventional cell.", "The remaining notes are on the crystal's structure and ground state.", "Nearly all the compounds of At from which the hull is built are copies of like elements' compounds, so a missing competing phase is likelier than usual.", "Spin–orbit coupling, left out unless a result names it, is strong in At. In our r²SCAN tests it raised four astatides' formation energies by 0.2 eV per At atom, lowered KAtF₄'s by as much, and narrowed the astatides' gaps by up to 0.9 eV.", "The gap in r²SCAN is typically 20 to 30% too narrow, by our tests.", "With spin–orbit coupling a gap in r²SCAN is usually too narrow, so it needn't be nearer the real one than the gap without."], "values": {"electron_mass_mₑ": 0.46, "electron_masses_by_direction_mₑ": {"in the ab plane": 0.43, "along c": 0.53}, "electron_density_of_states_mass_mₑ": 0.84, "effective_density_of_conduction_states_at_300_K_per_cm3": 1.9e+19, "conduction_bottom_at": "zone-boundary point k = (0.5, 0.5, 0)", "distance_to_the_next_conduction_band_eV": 0.85, "hole_mass_mₑ": 1.1, "hole_masses_by_direction_mₑ": {"in the ab plane": 2.9, "along c": 0.52}, "hole_density_of_states_mass_mₑ": 1.6, "effective_density_of_valence_states_at_300_K_per_cm3": 5.3e+19, "valence_top_at": "zone-boundary point k = (0, 0, 1)", "distance_to_the_next_valence_band_eV": 0.08}, "structure": {"cell": {"a": 4.582, "c": 12.063}, "sites": [["Na", "2a", 0, 0, 0], ["Na", "4d", 0, 0.5, 0.25], ["H", "4e", 0, 0, 0.1918], ["At", "2b", 0, 0, 0.5]], "relaxed_in": "r²SCAN", "starting_structure": "a guess, made by putting other elements into another crystal's structure, with its cell estimated from like compounds, by learned potentials and a fit to DFT's volumes"}, "ground_state": {"method": "r²SCAN", "program": "dft", "energy_above_hull_meV_per_atom": 27, "magnetic_order": "none"}, "notes_on_the_results": {"notes": ["The remaining notes are on the crystal's structure and ground state.", "The crystal's relaxation began in space group Immm with 6 atoms in the primitive cell, and ended within 0.03 Å of the higher symmetry of space group I4/mmm."]}, "run_times": {"this_property": ["r²SCAN single point with band energies, 4 runs (6 atoms, 75 k-points): from 6 s (bands at 73 k-points) to 22 s (bands at 254 k-points) on 4 vCPUs (Intel Xeon), summing to 56 s.", "r²SCAN single point with band energies, 2 runs (6 atoms, 75 k-points, bands at 320 k-points): 7 to 10 s each on 16 vCPUs (Intel Xeon).", "BoltzTraP2, band interpolation and Boltzmann transport (6 atoms, 4 bands, 771 irreducible k-points): 31 s on 4 vCPUs (Intel Xeon).", "Together these used 10 vCPU-minutes."]}}